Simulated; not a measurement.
{"formula": "Sr2GeS4", "space_group": "Ama2", "property": "electronic permittivity and Born charges", "method": {"name": "HSE06 perturbation theory, with the ions held, on the structure from r²SCAN+rVV10", "program": "dft", "known_error": "In our tests of HSE06 on 19 crystals without moments, the electronic permittivity was typically 2% from the measured one, and at worst 35% too low."}, "notes": ["The indices and the reflectance, at normal incidence, hold well below the gap and above the vibrations, and the polarisability is by Clausius and Mossotti's relation. A single permittivity is a mean over directions, and the single index and the reflectance follow from the mean electronic permittivity. The principal indices are listed lowest first, and the birefringence is their spread.", "Tensors have x along a and y in the plane of a and b, and a Born tensor is that of the atom at its site's listed position, with a row for each direction of the field. An element's sites are numbered in the structure's order.", "The structure's stability wasn't tested in HSE06.", "The remaining notes are on the crystal's structure and ground state.", "The gap in r²SCAN+rVV10 is typically 20 to 30% too narrow, by our tests."], "caution": "Some of these results are doubtful; see the notes after them.", "structure": {"cell": {"a": 9.811, "b": 10.161, "c": 7.133}, "sites": [["Sr", "4a", 0, 0, 0], ["Sr", "4b", 0.25, 0.188, 0.4507], ["Ge", "4b", 0.25, 0.2759, 0.9655], ["S", "4b", 0.25, 0.0816, 0.8195], ["S", "4b", 0.25, 0.4284, 0.7412], ["S", "8c", 0.0642, 0.2823, 0.1432]], "relaxed_in": "r²SCAN+rVV10", "starting_structure": "a calculated one from the Open Quantum Materials Database"}, "values": {"electronic_permittivity": 4.53, "refractive_index": 2.13, "principal_refractive_indices": [2.094, 2.128, 2.161], "birefringence": 0.067, "reflectance_below_the_gap": 0.13, "electronic_polarisability_Å3_per_formula_unit": 22.9, "electronic_permittivity_tensor": [[4.53, 0, 0], [0, 4.38, 0], [0, 0, 4.67]], "born_charges_e": [{"site": "Sr1", "mean": 2.5, "tensor": [[2.73, 0.36, 0], [0.2, 2.56, 0], [0, 0, 2.21]]}, {"site": "Sr2", "mean": 2.52, "tensor": [[2.28, 0, 0], [0, 2.24, 0.22], [0, -0.11, 3.05]]}, {"site": "Ge", "mean": 2.76, "tensor": [[2.72, 0, 0], [0, 2.64, -0.12], [0, -0.23, 2.91]]}, {"site": "S1", "mean": -2.02, "tensor": [[-1.8, 0, 0], [0, -2.14, 0.05], [0, 0.03, -2.13]]}, {"site": "S2", "mean": -1.94, "tensor": [[-1.57, 0, 0], [0, -2.23, 0.31], [0, 0.28, -2.02]]}, {"site": "S3", "mean": -1.91, "tensor": [[-2.18, -0.03, 0.18], [0, -1.54, -0.18], [0.16, -0.12, -2.01]]}]}, "ground_state": {"method": "r²SCAN+rVV10", "program": "dft", "energy_above_hull_meV_per_atom": 0, "magnetic_order": "none"}, "notes_on_the_results": {"notes": ["Those differ slightly, which adds to the error of any difference between the runs, and can by itself fail a check.", "The field's k-mesh was a little too coarse. So HSE06's response is corrected by two thirds of the change that r²SCAN shows from that mesh to a converged one, since HSE06's electronic permittivity changed by about that share in our tests. Uncorrected, the mean electronic permittivity is 4.41."]}, "run_times": {"this_property": ["HSE06 single point (14 atoms, 8 k-points): 12 s on 16 vCPUs (Intel Xeon).", "HSE06 DFPT permittivity and Born charges with their ground state (14 atoms, 8 k-points): 5.7 min on 16 vCPUs (Intel Xeon).", "r²SCAN DFPT permittivity and Born charges with their ground state (14 atoms, 8 k-points): 1.8 min on 4 vCPUs (Intel Xeon).", "r²SCAN DFPT permittivity and Born charges with their ground state (14 atoms, 32 k-points, further k-points of its own for the field's response): 24 s on 16 vCPUs (Intel Xeon).", "Together these used 1.8 vCPU-hours."]}}